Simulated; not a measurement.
{"material": "amorphous Ge₈Se₆₀Te₃₂", "nominal_atomic_percent": {"Ge": 8.0, "Se": 60.0, "Te": 32.0}, "how_its_cells_were_made": "A learned potential (a NEP) cooled 6 melts of about 100 atoms (starting temperature 1200 K) at 0.7 K/ps, under 0.3 GPa, and another, PET-MAD, annealed them. VASP, in r²SCAN+rVV10 without spin, then relaxed each glass's atoms and volume at 0 K. The melts were cooled under a load, which was chosen to bring six trial glasses near their measured densities. So fast a quench leaves more disorder than a real glass has, and the composition may really crystallise or unmix.", "cell": "Number 4 of 5. One cell's values scatter about the glass's.", "atoms_in_the_cell": {"Ge": 8, "Se": 60, "Te": 32}, "structure": {"method": "A learned potential's quench, last relaxed in r²SCAN+rVV10 by our DFT code.", "cubic_cell_side_angstrom": 14.7, "positions_angstrom": {"Ge": [[1.83, 1.2, 4.98], [8.19, 3.18, 4.21], [13.08, 1.56, 10.68], [6.55, 13.05, 13.26], [0.13, 8.19, 14.6], [3.68, 0.45, 13.48], [3.78, 14.36, 7.62], [9.84, 1.15, 9.15]], "Se": [[2.16, 7.02, 5.21], [11.78, 7.84, 7.64], [10.35, 11.23, 4.94], [13.75, 12.61, 11.71], [12.7, 11.16, 5.18], [14.56, 12.42, 13.88], [4.99, 12.78, 11.49], [11.38, 4.04, 1.72], [13.73, 5.86, 4.37], [2.29, 10.9, 2.52], [6.39, 9.14, 11.61], [3.51, 12.82, 1.99], [0.68, 5.96, 13.99], [10.06, 1.68, 4.04], [3.8, 1.97, 11.58], [0.49, 0.53, 11.12], [11.43, 14.57, 10.38], [6.92, 2.07, 2.5], [13.07, 3.03, 12.56], [2.26, 1.29, 0.48], [6.99, 13.8, 8.7], [2.69, 6.43, 12.65], [1.8, 1.03, 7.39], [6.69, 5.21, 10.62], [0.11, 10.8, 10.5], [10.36, 9.5, 1.52], [2.4, 8.84, 8.09], [0.66, 3.46, 2.47], [8.13, 1.93, 10.67], [4.67, 13.88, 5.46], [2.71, 12.66, 8.94], [6.58, 11.2, 0.07], [11.95, 6.05, 0.64], [8.01, 8.48, 7.03], [2.05, 11.08, 4.89], [13.24, 8.89, 5.28], [8.49, 13.08, 11.9], [12.87, 8.96, 13.51], [9.66, 2.56, 12.32], [10.77, 3.18, 8.26], [7.5, 3.04, 6.5], [10.0, 11.56, 2.63], [13.56, 10.91, 8.56], [2.42, 4.8, 9.14], [5.59, 7.73, 3.75], [1.88, 9.7, 13.99], [5.47, 0.9, 8.81], [8.61, 5.34, 3.39], [8.77, 14.6, 7.39], [7.61, 10.51, 8.21], [0.78, 3.31, 4.82], [4.11, 1.32, 4.33], [9.51, 1.13, 14.23], [0.56, 14.19, 3.91], [10.13, 12.13, 13.3], [12.43, 14.34, 6.84], [14.59, 8.57, 2.25], [3.03, 12.97, 12.78], [5.93, 0.4, 14.29], [8.08, 8.35, 12.94]], "Te": [[12.94, 0.39, 4.31], [7.19, 7.36, 0.5], [12.29, 7.58, 2.96], [14.53, 13.2, 7.61], [9.97, 6.26, 5.43], [6.17, 4.11, 12.89], [2.77, 6.47, 2.85], [13.31, 2.95, 8.51], [3.77, 3.84, 7.31], [14.02, 6.55, 8.04], [5.05, 7.12, 10.55], [11.44, 14.25, 14.16], [8.27, 14.64, 3.14], [6.22, 5.2, 6.97], [11.96, 5.2, 11.49], [7.59, 9.09, 4.55], [1.42, 2.94, 11.58], [4.43, 4.16, 2.92], [10.61, 9.77, 10.87], [4.29, 8.15, 6.16], [3.8, 8.01, 14.29], [11.96, 4.36, 5.47], [13.33, 2.38, 1.44], [3.65, 3.49, 0.37], [5.96, 12.16, 2.32], [10.27, 7.27, 9.72], [12.52, 10.96, 0.36], [3.86, 10.38, 9.39], [4.47, 11.0, 5.56], [14.21, 6.63, 10.75], [9.99, 11.28, 8.65], [8.23, 4.94, 14.48]]}}, "density": {"method": "The volume that VASP's r²SCAN+rVV10 gave after the learned potential's quench.", "known_error": "It was about 4% under the measured density in 32 chalcogenide glasses and films.", "g_per_cm3": 4.92}, "thermal_conductivity": {"method": "Calculated by the harmonic theory of Allen and Feldman, in r²SCAN+rVV10 without spin, by our plane-wave PAW DFT code. That relaxed the cell's atoms again at its volume, to 0.003 eV/Å, and found its force constants by perturbation theory, at 300 eV and Γ. They were interpolated to 4×4×4 wavevectors. The long-ranged forces of the Born charges are left out in this cell, where the filled and empty levels at that k-point, which may be a defect's, lie within 0.5 eV, and the levels there are smeared by 0.05 eV. A mode's diffusivity sums its couplings to the others by the heat flux, and we gave that sum's delta function a Gaussian's standard deviation of 0.31 meV, which is four spacings of the lower half of the modes. The modes have Bose–Einstein statistics, and the structure is frozen at every temperature. Anharmonicity, the long free paths of sound waves, any electrons' heat and a film's interfaces are left out.", "known_error": "It usually reads low, and it failed its check on changes. For about 35 chalcogenide glasses and films at room temperature, it gave a median of about 0.75 of the measured value, and 0.6 to 1.15 for eight in ten. Most bulk selenides read about 0.7, as did Ge₂Sb₂Te₅, the best-measured film, while one laboratory's films and two Te-rich glasses mostly read high. It followed the changes among bulk Ge–Ga–Se glasses, but among like tellurides it did worse than assuming none. Other temperatures are unchecked, and many such glasses soften or crystallise below 600 K.", "at_300_k_w_per_m_k": 0.127, "along_x_y_and_z_at_300_k_w_per_m_k": [0.13, 0.136, 0.113], "by_temperature_w_per_m_k": {"100 K": 0.12, "150 K": 0.124, "200 K": 0.125, "250 K": 0.126, "300 K": 0.127, "400 K": 0.127, "500 K": 0.127, "600 K": 0.127}}, "notes_on_the_results": {"remarks": ["One melt gave no relaxation. The relaxation stalled."]}, "run_times": ["r²SCAN+rVV10 relaxation, perturbation theory and Allen–Feldman sums in our DFT code (100 atoms): 1,132 s on 16 vCPUs (AMD EPYC)."]}